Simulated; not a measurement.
{"formula": "Mg2Co3", "space_group": "C2/m", "property": "plasma frequency and Fermi velocity", "method": {"name": "r²SCAN", "program": "The DFT code and BoltzTraP2 26.3.1", "known_error": "In our tests on 28 metals, its plasma frequencies missed the measured ones by 13% in the median and were mostly too high, most of all in the magnets Fe and FeSn, at 1.7 and 2.6 times the measured."}, "notes": ["BoltzTraP2 interpolated the bands from 10969 irreducible k-points. The sums over the Fermi surface are at 300 K, without spin–orbit coupling. The plasma frequency is Drude's, unscreened. All electrons are taken to have one mean free path λ, which isn't calculated. Correlations that make electrons heavier are left out.", "These are the figures of the magnetic order that is given, and can change much with that order.", "The remaining notes are on the crystal's structure and ground state.", "r²SCAN puts the magnetic metals Cr, Fe and Co too low in energy beside many of their compounds, so one that has been made can seem unstable, most of all where that element is among its competing phases.", "r²SCAN can give a metal moments that are too large, or that the real one lacks, and can choose the wrong order."], "structure": {"cell": {"a": 18.158, "b": 4.819, "c": 8.01, "beta": 99.62}, "sites": [["Mg", "4i", 0.0252, 0, 0.6794], ["Mg", "4i", 0.283, 0, 0.5815], ["Mg", "4i", 0.2883, 0, 0.9543], ["Mg", "4i", 0.4263, 0, 0.5232], ["Mg", "4i", 0.4475, 0, 0.1204], ["Co", "2a", 0, 0, 0], ["Co", "4i", 0.1336, 0, 0.4616], ["Co", "4i", 0.1339, 0, 0.956], ["Co", "4i", 0.2102, 0, 0.2347], ["Co", "8j", 0.096, 0.2573, 0.19], ["Co", "8j", 0.1694, 0.2535, 0.7232]], "relaxed_in": "r²SCAN", "starting_structure": "a guess, made by putting other elements into another crystal's structure, and relaxing or resizing it with learned potentials"}, "values": {"plasma_frequency_eV": 4.84, "rms_fermi_velocity_1e5_m_per_s": 4.38, "resistivity_times_mean_free_path_1e-16_ohm_m2": 12.3, "lowest_plasma_frequency_eV": 4.4, "highest_plasma_frequency_eV": 5.38, "resistivity_times_mean_free_path_along_best_axis_1e-16_ohm_m2": 8.3, "resistivity_times_mean_free_path_along_worst_axis_1e-16_ohm_m2": 18.1, "spin_polarisation_of_current_percent": 74}, "ground_state": {"method": "r²SCAN", "program": "dft", "energy_above_hull_meV_per_atom": 40, "magnetic_order": "ferromagnetic"}, "notes_on_the_results": {"notes": ["The plasma frequency is 5.38 eV along b, 4.69 along c and 4.40 normal to the bc plane, with a root mean square of 4.84.", "The resistivity times λ is 8.30 × 10⁻¹⁶ Ω m² along b, 14.8 along c and 18.1 normal to the bc plane, with a harmonic mean of 12.3.", "The mean plasma frequency is 4.52 eV for the majority spin and 1.74 eV for the minority spin, which add in squares. In these sums the two spins have 0.16 and 0.48 states per eV and atom, with root-mean-square velocities of 8.12 and 1.82 × 10⁵ m/s. With one relaxation time, the current's spin polarisation is 74%, in favour of the majority spin."]}, "run_times": {"this_property": ["r²SCAN single point with band energies, 83 runs (25 atoms, 240 k-points, spin-polarised): from 86 s (bands at 234 k-points) to 7.5 min (bands at 160 k-points) on 16 vCPUs, summing to 5.1 h.", "BoltzTraP2, band interpolation and Boltzmann transport, 4 runs (25 atoms): from 11 s (30 bands, 64 irreducible k-points) to 25 s (32 bands, 1,234 irreducible k-points) on 4 vCPUs (AMD EPYC), summing to 67 s.", "BoltzTraP2, band interpolation and Boltzmann transport, 2 runs (25 atoms, 32 bands): 50 s (3,554 irreducible k-points) and 8.3 min (10,969 irreducible k-points) on 32 vCPUs.", "Together these used 86 vCPU-hours."]}}